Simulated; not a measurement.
{"step": "NH3* + F* → NH2* + HF*", "covered_by": "F*, 12 in the cell, or 11.9 a nm²", "face": "Rh(111)", "about": "Part of a network of reactions for the thermal atomic layer deposition of Rh on itself. The slab was cut from the crystal at rev-vdW-DF2's lattice (a = 3.811 Å), and is 6.6 Å thick, with its lowest 50% of atoms held. In rev-vdW-DF2's tests of this slab with Cl, CO and an adatom, a finer k-mesh than the energies' moved an energy of adsorption by up to 0.01 eV (0.6%), a wider cell (where the site was the same) by 0.04 eV (2.1%), and more held layers by 0.06 eV (3.0%), where the percentages are of those energies' mean size. The clean slab has no moment in rev-vdW-DF2, but r²SCAN+rVV10 has a magnetic state that is 3 meV an atom lower, which isn't used.", "method": "Plane-wave PAW DFT in our DFT code. rev-vdW-DF2 made the structures and vibrations, from starts that learned potentials proposed, and r²SCAN+rVV10, optB88-vdW and RPBE are single points on those structures. optB88-vdW is close kin to rev-vdW-DF2, so their agreement shows little. RPBE has no dispersion, so it binds large fragments too weakly, to the slab and to each other. A star marks what is adsorbed. Energies are electronic, with no zero-point energy unless they say so. PET-MAD ran with D3 dispersion. The slab is Rh64, with its lowest 32 atoms held, in a cell of 1.01 nm² by 22.5 Å, with a dipole correction. Its k-mesh is 2×2 shifted for structures and 3×3 shifted for energies, which are extrapolated from a Gaussian smearing of 0.2 eV. Each energy had a search for lower electronic states. rev-vdW-DF2's also tested for a magnet, and the other methods have spin only where it found one. In a bond or a structure the slab's atoms are marked (s) and the layer's (l), and z is from the slab's highest atom under the layer alone. Atoms count as bonded within 1.22 times the sum of their covalent radii plus 0.1 Å, and hollows of different stacking aren't told apart. Wavenumbers are with the slab held still, so by the reduced mass the stretch of a bond to one of its atoms is too low, by up to about half where that atom is much the lighter. The layer is held still too, so the stretch of a heavy atom's bond to one of its light atoms can be several times too low. The layer's copies are spectators, and whatever the equation names is added to them. Every structure has that same count, which stay whole on the slab but are arranged anew, and its energy is taken against the layer alone, as its own search arranged it, which needn't be the lowest way. What is added can squeeze the spectators into the rest of a small cell, which can cost more than on a wide face at this coverage. Only a metal atom that is added, bare or in a complex, may bond to spectators, and not if one of its ligands is their like. Any other bond to one counts as another species, and so as another step. Whether such a layer would form, or last at a process's temperature, isn't tested here. Each reactant and product is at its lowest found, in a cell of its own with the whole layer.", "the_layer_alone_in_rev-vdW-DF2": {"copies_by_their_bonds": {"F to 2 Rh": 6, "F to 1 Rh": 4, "F to 3 Rh": 2}}, "search": "The learned potential PET-MAD began 18 scans and 40 guesses with the bonds half made, tried tops in 112 further arrangements of the spectators, and refined the lowest. DFT tried 2 of its lowest paths, and a lower one may exist. Moves between sites, of the spectators too, are taken to be faster than the step.", "known_errors": ["Against 15 barriers of small molecules on Ru, Rh, Ir and NiAl, derived from measurements (three are those of functionals that match molecular beams, one of them RPBE), the mean absolute error was 0.41 eV (46% of the mean size) in rev-vdW-DF2, 0.50 (55%) in r²SCAN+rVV10, 0.35 (39%) in optB88-vdW and 0.16 (18%) in RPBE. On average rev-vdW-DF2 put the 7 from the gas 0.56 eV (77%) too low, the 5 splittings on the surface 0.29 eV (31%) too low and the 3 recombinations 0.28 eV (22%) too high. In rev-vdW-DF2, 29 differences between them of over 0.2 eV (0.87 on average) were 58% off, and 86% had the right sign. So rev-vdW-DF2 missed our pass mark (0.2 eV and 25%, with differences under 50% off and 85% right in sign). RPBE met it. Trends between faces are barely tested. No measured case had a halogen, a precursor or a large ligand, or was on Mo or a silicide.", "That check is of clean faces. Among spectators only two values were checked, water's binding among O on Ru and CO's barrier to burning among O on Rh (with 0.44 of a layer, against the measured 0.5), and the mean absolute error was 0.18 eV (20% of the mean size) in rev-vdW-DF2, 0.33 (37%) in r²SCAN+rVV10, 0.18 (21%) in optB88-vdW and 0.27 (30%) in RPBE. These are too few for a pass.", "A lower arrangement may exist. A fragment that is no step's reactant has seldom had such a start.", "Of 161 random states and tops on covered faces, a search twice as long from another seed found one lower by over 0.1 eV for 29 (18%), by 1.12 eV at most, and only a higher one for 25. It found one for 1 of the 2 that had none.", "In 14 random cases with no spin in the narrower cells, VASP's r²SCAN+rVV10 gave the saddles' heights over their two ends within 0.008 eV of this program's on average (1.0% of their mean size), and 0.04 eV at worst."], "outcome": "The top is a saddle that was converged on DFT's forces, with a negative curvature along its mode. DFT relaxations from its two sides gave the structures before and after it. Those could stop at 0.05 eV/Å, so either may be a shelf and no true minimum.", "top_above_the_reactants_eV": {"covered": {"r²SCAN+rVV10": 1.53, "RPBE": 1.37}, "clean": {"rev-vdW-DF2": 0.67, "r²SCAN+rVV10": 0.77, "optB88-vdW": 0.71, "RPBE": 0.64}}, "top_above_the_products_eV": {"covered": {"r²SCAN+rVV10": 1.71, "optB88-vdW": 1.59, "RPBE": 1.5}, "clean": {"rev-vdW-DF2": 0.33, "r²SCAN+rVV10": 0.26, "optB88-vdW": 0.32, "RPBE": 0.48}}, "reaction_energy_eV": {"covered": {"rev-vdW-DF2": -0.13, "r²SCAN+rVV10": -0.17, "optB88-vdW": -0.08, "RPBE": -0.13, "range": "0.09 eV, 71% of their mean size (0.09 eV without RPBE)", "signs": "agree"}, "clean": {"rev-vdW-DF2": 0.34, "r²SCAN+rVV10": 0.51, "optB88-vdW": 0.39, "RPBE": 0.16}}, "rise_of_the_top_from_the_clean_face_eV": {"r²SCAN+rVV10": 0.93, "optB88-vdW": 0.99, "RPBE": 1.49, "signs": "agree"}, "rates": {"about": "By transition-state theory, at kT/h over the highest in free energy of the top and the two sides, with no tunnelling, diffusion or count of equivalent paths. Where two fragments meet, a constant is per site, and is to be multiplied by both coverages. The adsorbate's atoms vibrate harmonically on a rigid slab, with imaginary modes and those under 50 cm⁻¹ raised to that, which understates the entropy of what is loosely bound. They leave out the layer's own vibrations and the entropy of its arrangements.", "°C": [200, 300, 400], "forward": {"rev-vdW-DF2_zero_point_change_to_the_top_eV": -0.12, "rev-vdW-DF2_prefactor_over_the_top_at_300_°C_per_s": "1.4e+13", "log10_rate_constant_per_s": {"rev-vdW-DF2": [-1.7, 1.0, 2.8], "r²SCAN+rVV10": [-1.9, 0.7, 2.7], "optB88-vdW": [-1.7, 1.0, 2.8], "RPBE": [-0.2, 2.2, 3.9], "range": [1.7, 1.5, 1.2], "range_without_RPBE": [0.2, 0.3, 0.1]}}, "backward": {"rev-vdW-DF2_zero_point_change_to_the_top_eV": -0.04, "rev-vdW-DF2_prefactor_over_the_top_at_300_°C_per_s": "7.5e+13", "log10_rate_constant_per_s": {"rev-vdW-DF2": [-3.2, -0.1, 2.0], "r²SCAN+rVV10": [-4.0, -0.8, 1.5], "optB88-vdW": [-2.7, 0.3, 2.4], "RPBE": [-1.8, 1.0, 3.0], "range": [2.2, 1.8, 1.5], "range_without_RPBE": [1.3, 1.1, 0.9]}}}, "in_rev-vdW-DF2": {"apart": {"NH3*": "N to 1 Rh", "F*": "F to 1 Rh", "HF*": "F to 1 Rh", "NH2*": "N to 2 Rh"}, "along_the_path": {"before": {"eV_against_the_top_on_the_structures_mesh": -0.83, "parting_N1–H2_Å": 1.03, "forming_H2–F5_Å": 1.88, "bonded": "N to 1 Rh; F to 2 Rh"}, "top": {"eV_against_the_top_on_the_structures_mesh": 0.0, "parting_N1–H2_Å": 1.59, "forming_H2–F5_Å": 0.98, "bonded": "N to 1 Rh"}, "after": {"eV_against_the_top_on_the_structures_mesh": -0.33, "parting_N1–H2_Å": 2.75, "forming_H2–F5_Å": 0.95, "bonded": "N to 1 Rh"}}, "at_the_top": {"bonds_to_the_slab_Å": {"N1–Rh(s)": [1.96]}, "own_bonds_Å": {"N1–H3": 1.03, "N1–H4": 1.03, "H2–F5": 0.98}, "bader_charge_e": -0.09, "bader_charges_e": {"N1": -0.93, "H2": 0.66, "H3": 0.44, "H4": 0.42, "F5": -0.69}, "work_function_eV": {"the_layer_alone": 8.14, "with_it": 7.76}, "wavenumbers_cm-1": "47 101 143 165 270 317 504 756 825 894 909 1485 2830 3245 3347", "to_the_nearest_spectators_Å": ["H3–F(l) 1.95", "H4–F(l) 2.09", "F5–F(l) 2.64"]}}, "notes": ["HF* is bound differently on the clean face (no bond to the slab), so the two faces' values are of unlike states."], "doubts": ["Some of these results are doubtful; see the notes after them."], "notes_on_the_results": {"doubts": ["In rev-vdW-DF2 3 of 5 starts of HF* didn't stay as they were. The lowest of those bonded to a spectator, or changed or pushed off one, 0.06 eV below the given state, which may be short-lived.", "On a rigid slab the saddle has no imaginary mode, so its lowest one is left out of the rates."]}, "run_times": ["a search for a fragment's layers with the learned potential PET-MAD (88 atoms): 1,709 s on 16 vCPUs (AMD EPYC).", "anneals by molecular dynamics, and relaxations with a learned potential, and not DFT (76 atoms): 104 s on one shared H100.", "relaxations with a learned potential, and not DFT (76 atoms): 2 s on one shared H100.", "rev-vdW-DF2 relaxation of a slab in our DFT code, 4 runs (76 atoms): 58 to 104 s each on 16 vCPUs (AMD EPYC).", "rev-vdW-DF2 single point on a slab in our DFT code, with a search for lower electronic states, 3 runs (76 to 81 atoms): 21 to 392 s each on 16 vCPUs (AMD EPYC).", "a search for a fragment's poses with the learned potential PET-MAD (68 atoms): 59 s on 16 vCPUs (AMD EPYC).", "a search for a step's saddles with the learned potential PET-MAD, 2 runs (69 to 81 atoms): 1,476 to 1,548 s each on 16 vCPUs (AMD EPYC).", "a search for a fragment's poses among spectators with the learned potential PET-MAD (80 atoms): 541 s on 16 vCPUs (Intel Xeon).", "rev-vdW-DF2 search for a saddle and its ends in our DFT code, with the learned potential PET-MAD choosing the steps (81 atoms): 1,686 s on 16 vCPUs (AMD EPYC).", "r²SCAN+rVV10 single point on a slab in our DFT code, with a search for lower electronic states, 2 runs (76 to 81 atoms): 120 to 421 s each on 16 vCPUs (AMD EPYC, Intel Xeon).", "optB88-vdW single point on a slab in our DFT code, with a search for lower electronic states, 2 runs (76 to 81 atoms): 36 to 83 s each on 16 vCPUs (AMD EPYC, Intel Xeon).", "RPBE single point on a slab in our DFT code, with a search for lower electronic states, 2 runs (76 to 81 atoms): 35 to 53 s each on 16 vCPUs (AMD EPYC, Intel Xeon).", "rev-vdW-DF2 force constants of an adsorbate by finite differences in our DFT code (81 atoms): 379 s on 16 vCPUs (AMD EPYC)."]}